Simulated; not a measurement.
{"material": "amorphous Al₃₉Si₃₁Hf₂₁Zr₉ oxide", "nominal_atomic_percent": {"Al": 13.9, "Hf": 7.49, "O": 64.35, "Si": 11.05, "Zr": 3.21}, "how_its_cells_were_made": "The learned potential PET-MAD-S 1.6 cooled 6 melts of about 100 atoms (starting temperature 3900 to 4500 K) at 86 to 99 K/ps, with its pressure corrected to DFT's, to 45% of their starting temperature, and then to 300 K in a few ps. VASP, in r²SCAN+rVV10 without spin, then relaxed each glass's atoms and volume at 0 K. Springs kept the hot anions from pairing. So fast a quench leaves more disorder than a real glass has, and the composition may really crystallise or unmix.", "cell": "Number 6 of 6. One cell's values scatter about the glass's.", "atoms_in_the_cell": {"Al": 14, "Hf": 7, "O": 65, "Si": 12, "Zr": 3}, "structure": {"method": "A learned potential's quench, last relaxed in r²SCAN+rVV10 by our DFT code.", "cubic_cell_side_angstrom": 10.776, "positions_angstrom": {"Al": [[1.65, 0.3, 7.12], [7.32, 0.43, 3.03], [10.4, 1.04, 1.7], [9.86, 2.44, 9.97], [3.77, 6.52, 5.61], [8.97, 9.29, 2.62], [9.84, 1.01, 7.2], [3.37, 7.5, 3.06], [5.76, 4.9, 0.9], [3.64, 1.59, 4.8], [1.72, 9.06, 1.01], [6.33, 4.14, 7.53], [0.77, 2.36, 4.74], [5.43, 7.88, 0.53]], "Hf": [[6.13, 8.0, 4.27], [1.37, 10.19, 3.72], [2.32, 5.52, 0.43], [3.38, 3.34, 2.36], [9.64, 4.79, 0.88], [3.59, 9.6, 6.09], [7.05, 9.75, 7.01]], "O": [[5.58, 9.76, 5.73], [4.88, 1.02, 10.46], [8.73, 6.67, 10.09], [4.95, 7.8, 2.28], [7.46, 6.77, 3.46], [9.15, 9.3, 9.65], [6.06, 0.83, 1.99], [2.84, 6.08, 4.01], [2.44, 2.74, 4.22], [0.95, 9.19, 10.13], [1.48, 9.85, 5.73], [3.26, 0.01, 4.08], [7.02, 8.55, 0.32], [0.05, 3.89, 4.88], [2.72, 9.88, 7.97], [1.67, 4.5, 2.25], [7.24, 4.08, 3.79], [6.5, 3.25, 6.11], [9.58, 5.31, 2.89], [3.27, 0.96, 6.41], [4.14, 5.17, 1.66], [7.32, 5.51, 8.11], [8.9, 0.27, 2.22], [0.34, 1.24, 3.46], [4.6, 8.24, 9.75], [9.4, 8.22, 1.32], [10.01, 2.81, 1.02], [1.25, 7.35, 7.93], [7.31, 9.46, 3.25], [4.86, 5.02, 7.81], [6.71, 0.47, 8.19], [1.93, 8.46, 2.74], [3.95, 7.71, 7.22], [3.09, 1.56, 1.61], [7.43, 1.6, 10.59], [10.26, 0.74, 10.58], [2.95, 5.84, 9.2], [0.33, 6.63, 5.45], [2.39, 1.18, 9.81], [0.67, 10.32, 1.75], [10.0, 8.41, 6.84], [8.88, 1.85, 8.45], [9.02, 4.2, 9.74], [2.75, 5.34, 6.46], [5.72, 6.21, 10.53], [2.48, 7.5, 0.44], [4.92, 2.64, 4.06], [0.13, 0.0, 8.2], [0.49, 1.55, 6.31], [5.51, 3.18, 1.05], [7.85, 8.45, 5.53], [3.19, 9.93, 0.55], [8.91, 10.6, 6.26], [6.91, 8.22, 8.13], [5.54, 6.47, 5.41], [3.87, 8.19, 4.64], [7.51, 5.06, 1.46], [2.72, 3.57, 0.01], [6.42, 3.05, 8.82], [10.03, 9.22, 4.11], [9.88, 5.88, 7.75], [2.88, 3.32, 8.2], [0.39, 5.68, 0.2], [7.31, 1.49, 4.38], [0.56, 2.93, 9.22]], "Si": [[2.11, 2.75, 9.52], [9.33, 9.1, 5.57], [6.5, 2.86, 4.58], [8.52, 8.21, 10.72], [0.03, 7.0, 6.99], [8.76, 5.58, 8.86], [10.53, 10.17, 9.69], [7.27, 1.73, 8.97], [6.0, 1.67, 0.66], [7.92, 5.33, 3.05], [3.23, 4.86, 7.9], [3.39, 0.7, 0.25]], "Zr": [[2.61, 8.19, 9.08], [0.81, 5.37, 4.01], [5.53, 6.93, 8.5]]}}, "density": {"method": "The volume that VASP's r²SCAN+rVV10 gave after the learned potential's quench.", "known_error": "It was 4% from the measured density (root mean square) in 45 oxide glasses and dense films.", "g_per_cm3": 4.35}, "thermal_conductivity": {"method": "Calculated by the harmonic theory of Allen and Feldman, in r²SCAN+rVV10 without spin, by our plane-wave PAW DFT code. That relaxed the cell's atoms again at its volume, to 0.003 eV/Å, and found its force constants by perturbation theory, at 500 eV and Γ. They were interpolated to 4×4×4 wavevectors, with the long-ranged forces of the Born charges. A mode's diffusivity sums its couplings to the others by the heat flux, and we gave that sum's delta function a Gaussian's standard deviation of 1.4 meV, which is four spacings of the lower half of the modes. The modes have Bose–Einstein statistics, and the structure is frozen at every temperature. Anharmonicity, the long free paths of sound waves, any electrons' heat and a film's interfaces are left out.", "known_error": "It usually reads low, and it failed its check on films. For about 55 bulk oxide glasses at room temperature, it gave a median 0.8 of the measured value, and 0.65 to 1.1 for eight in ten. About a quarter of those were measured as diffusivities, which we multiplied by our own heat capacities. For 19 oxide and nitride films the median was 0.8 too, but that range was 0.5 to 1.6, and it predicted the changes between one laboratory's films no better than assuming none. In–Zn and In–Ga–Zn oxides read 0.45 to 0.75, and no oxide of Hf or Zr could be checked. Other temperatures are nearly unchecked, and the cold values can be much lower still, as Si₃N₄'s was at 100 K.", "at_300_k_w_per_m_k": 0.885, "along_x_y_and_z_at_300_k_w_per_m_k": [0.859, 0.859, 0.939], "by_temperature_w_per_m_k": {"100 K": 0.403, "150 K": 0.58, "200 K": 0.713, "250 K": 0.812, "300 K": 0.885, "400 K": 0.982, "500 K": 1.04, "600 K": 1.08}}, "dielectric_response": {"method": "Perturbation theory in r²SCAN+rVV10 by our DFT code, on a shifted 2×2×2 mesh, with the ions' part from the harmonic modes at Γ. One soft mode can dominate that part in a cell.", "known_error": "These weren't themselves checked against measurements. In 356 oxide cells both constants were a median 2% above those of a method in VASP, whose static constant erred by about 25% against measured oxides. That one was 1.6 to 1.8 times too high for five of nine films with much La or Zr, and only 0.4 to 0.6 of the four highest measured constants, those of Nb₂O₅, SrTa₂O₆, LaLuO₃ and a bismuth borate.", "electronic_dielectric_constant": 3.02, "static_dielectric_constant": 9.63, "mean_born_charges_e": {"Al": 2.84, "Hf": 4.46, "O": -1.93, "Si": 3.39, "Zr": 4.63}}, "run_times": ["r²SCAN+rVV10 relaxation, perturbation theory with a field and Allen–Feldman sums in our DFT code (101 atoms): 586 s on 16 vCPUs (AMD EPYC)."]}